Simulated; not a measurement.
{"formula": "K2Sc2ZrTe6", "space_group": "C2/m", "property": "effective masses", "method": {"name": "r²SCAN+rVV10 without spin–orbit coupling or phonons, as the bare bands' conductivity masses, averaged over each edge's carriers at 300 K", "program": "The DFT code and BoltzTraP2 26.3.1", "known_error": "In our tests against HSE06 with spin–orbit coupling, r²SCAN's mean masses were 8% off for the electrons of 12 semiconductors and 13% off for the holes of nine, which were mostly too light."}, "notes": ["A carrier's mass is the harmonic mean over directions.", "The distance to the next band is the least at one k-point, among the states within 0.1 eV of the edge.", "Spin–orbit coupling on its heavy atoms can change the masses markedly.", "Coordinates of k are in the reciprocal axes of the conventional cell.", "The remaining notes are on the crystal's structure and ground state.", "Without spin–orbit coupling, a narrow gap in r²SCAN+rVV10 of a compound of Sb, Te, Hg or Tl can be too wide as well as too narrow.", "With spin–orbit coupling a gap in r²SCAN+rVV10 is usually too narrow, so it needn't be nearer the real one than the gap without."], "values": {"electron_mass_mₑ": 0.68, "electron_masses_by_direction_mₑ": {"along a": 0.5, "along b": 0.51, "normal to the ab plane": 2.1}, "electron_density_of_states_mass_mₑ": 2.2, "effective_density_of_conduction_states_at_300_K_per_cm3": 7.9e+19, "conduction_bottom_at": "zone-boundary point k = (0, 1, 0)", "distance_to_the_next_conduction_band_eV": 0.07, "hole_mass_mₑ": 0.35, "hole_masses_by_direction_mₑ": {"along a": 0.24, "along b": 0.24, "normal to the ab plane": 6.5}, "hole_density_of_states_mass_mₑ": 0.96, "effective_density_of_valence_states_at_300_K_per_cm3": 2.4e+19, "valence_top_at": "Γ", "distance_to_the_next_valence_band_eV": 0.0}, "structure": {"cell": {"a": 7.228, "b": 12.514, "c": 8.622, "beta": 106.34}, "sites": [["K", "4g", 0, 0.1664, 0], ["Sc", "4h", 0, 0.3318, 0.5], ["Zr", "2c", 0, 0, 0.5], ["Te", "4i", 0.2677, 0, 0.2996], ["Te", "8j", 0.2357, 0.1642, 0.702]], "relaxed_in": "r²SCAN+rVV10", "starting_structure": "a calculated one from the Alexandria database"}, "ground_state": {"method": "r²SCAN+rVV10", "program": "dft", "energy_above_hull_meV_per_atom": 10, "magnetic_order": "none"}, "notes_on_the_results": {"notes": ["Two bands meet at the valence top, to within 5 meV."]}, "run_times": {"this_property": ["r²SCAN+rVV10 single point with band energies, 6 runs (11 atoms, 63 k-points): from 6 s (bands at 55 k-points) to 31 s (bands at 320 k-points) on 16 vCPUs, summing to 1.9 min.", "BoltzTraP2, band interpolation and Boltzmann transport (11 atoms, 5 bands, 606 irreducible k-points): 31 s on 4 vCPUs (AMD EPYC).", "Together these used 32 vCPU-minutes."]}}